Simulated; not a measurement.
{"formula": "SrB12H12", "space_group": "P31c", "property": "band gap under pressure", "method": {"name": "r²SCAN, from cells of slightly less and more volume with the shape and atoms relaxed, at 0 K", "program": "dft", "known_error": "In our tests of r²SCAN on nine mostly stiff crystals without moments, the gap's dE/d ln V was on average 1.0 eV from the measured one and its dE/dP 7 meV per GPa, though a soft crystal's error per GPa can be many times that."}, "notes": ["The remaining notes are on the crystal's structure and ground state.", "The gap in r²SCAN is typically 20 to 30% too narrow, by our tests."], "values": {"gap_slope_with_pressure_meV_per_GPa": 82.0, "gap_slope_with_log_volume_eV": -1.78, "least_direct_gap_slope_with_log_volume_eV": -1.67, "hydrostatic_bulk_modulus_GPa": 21.7}, "structure": {"cell": {"a": 7.039, "c": 11.436}, "sites": [["Sr", "2b", "1/3", "2/3", -0.0002], ["B", "6c", 0.0724, 0.4723, 0.3441], ["B", "6c", 0.137, 0.7327, 0.4003], ["B", "6c", 0.1721, 0.5451, 0.4888], ["B", "6c", 0.2128, 0.7084, 0.2552], ["H", "6c", 0.0005, 0.7801, 0.9217], ["H", "6c", 0.0614, 0.4585, 0.573], ["H", "6c", 0.1119, 0.4466, 0.8207], ["H", "6c", 0.1266, 0.7392, 0.1727]], "relaxed_in": "r²SCAN", "starting_structure": "a calculated one from the Materials Project"}, "ground_state": {"method": "r²SCAN", "program": "dft", "energy_above_hull_meV_per_atom": 0, "band_gap_eV": 6.38, "magnetic_order": "none"}, "notes_on_the_results": {"notes": ["With 2% less and more volume (steps of 0.02 in ln V), and the shape and atoms relaxed, the pressure changes by +0.47 and −0.40 GPa, which is a bulk modulus of 21.7 GPa. Each 1% of volume changes a by 0.34% and c by 0.31%.", "The r²SCAN gap changes by +32 meV when squeezed and by −40 meV when stretched, so dE/d ln V is −1.78 eV and dE/dP is 82.0 meV per GPa.", "The least direct gap changes by +30 meV when squeezed and by −37 meV when stretched, so its dE/d ln V is −1.67 eV and its dE/dP is 76.9 meV per GPa."]}, "run_times": {"this_property": ["r²SCAN relaxation in a fixed cell, 5 runs (50 atoms, 81 k-points): from 14 s (1 step) to 32 s (4 steps) on 16 vCPUs (AMD EPYC), summing to 2.0 min.", "r²SCAN single point with band energies, 3 runs (50 atoms, 32 k-points, bands at 20 k-points): 10 to 14 s each on 16 vCPUs (AMD EPYC), summing to 37 s.", "Together these used 42 vCPU-minutes."]}}